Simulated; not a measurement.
{"formula": "LaYO3", "space_group": "Pnma", "property": "vacancy", "of": {"defect": "O vacancy", "site": ["O", "8d", 0.1937, 0.569, 0.692], "charge": 0}, "method": {"name": "r²SCAN supercell, relaxed in a fixed cell", "program": "dft", "known_error": "In 25 pure metals the vacancy's energy was 0.3 eV from the measured one on average and up to 1.1 eV off, and O's in twelve oxides 0.8 eV and up to 1.9; no alloy or metallic compound was checked, and of magnetic compounds only two oxides, whose O vacancies were 0.3 and 0.9 eV too high."}, "notes": ["It is in a supercell of 80 atoms that repeats every 11.8 Å.", "In the compound the chemical potential of O is at most its element's, and wherever it is lower, the vacancy costs less by as much.", "Only the neutral defect was calculated, though in a crystal with a gap a charged one may cost less.", "An element's sites are numbered in the order in which the structure lists them.", "The remaining notes are on the crystal's structure and ground state.", "The gap in r²SCAN is typically 20 to 30% too narrow, by our tests."], "values": {"formation_energy_with_its_atom_put_in_its_element_eV": 6.88, "the_same_with_no_atom_moved_eV": 6.97, "element_as": "O₂ molecules", "change_of_net_moment_muB": 0.0}, "structure": {"cell": {"a": 6.089, "b": 8.526, "c": 5.884}, "sites": [["La", "4c", 0.049, 0.25, 0.4843], ["Y", "4a", 0, 0, 0], ["O", "4c", 0.4405, 0.25, 0.6296], ["O", "8d", 0.1937, 0.569, 0.692]], "relaxed_in": "r²SCAN", "starting_structure": "a calculated one from the Materials Project"}, "ground_state": {"method": "r²SCAN", "program": "dft", "energy_above_hull_meV_per_atom": 16, "magnetic_order": "none"}, "notes_on_the_results": {"notes": ["Of the sites that DFT relaxed, the cheapest is O2.", "Relaxing moves the nearest atoms: 2 Y by 0.02 Å outwards on average; 1 La by 0.12 Å outwards.", "The crystal's gap in r²SCAN is 4.97 eV, and the vacancy leaves 2.0 electrons in it, about 3.3 eV above the valence band. Its empty levels lie down to about 0.2 eV under the conduction band.", "A learned potential (PET-OMat) gave DFT its first guesses, and found no other low minimum by pushing the atoms around this vacancy. Also relaxed: O1, 0.07 eV higher (its largest move is La's 0.13 Å and its highest filled level lies about 3.3 eV above the valence band)."]}, "run_times": {"this_property": ["The learned potential PET-OMat, relaxations of a supercell with a vacancy (79 atoms, 2 defect positions): 62 s on 16 vCPUs (AMD EPYC).", "r²SCAN relaxation in a fixed cell, 3 runs (8 k-points): from 48 s to 71 s (both of those: 79 atoms, 7 steps) on 16 vCPUs (AMD EPYC), summing to 2.9 min.", "r²SCAN single point, 9 runs: from 22 s (79 atoms, 8 k-points) to 1.8 min (79 atoms, 8 k-points, spin-polarised) on 16 vCPUs (AMD EPYC), summing to 8.7 min.", "r²SCAN single point, 2 runs (20 atoms): 13 s (32 k-points) and 17 s (64 k-points) on 4 vCPUs (AMD EPYC).", "Together these used 3.4 vCPU-hours.", "Its runs, timed or not, include those on the perfect crystal, but not any shared ones behind its element's energy."]}}